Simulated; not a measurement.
{"formula": "Ni31Si12", "space_group": "P321", "property": "relaxed structure and ground state", "method": {"name": "r²SCAN", "program": "VASP 6.6.1", "in_general": "The crystal is relaxed with density functional theory in VASP, a plane-wave PAW code, using r²SCAN, a meta-GGA functional, with spin. DFT starts from a learned potential's guess (PET-MAD or PET-OMat) where that lies near the starting structure, and from the starting structure too where the guess goes far. A few collinear magnetic orders are tried wherever a moment survives, and the relaxation keeps the starting symmetry unless such an order lowers it. All this is at 0 K, for perfectly ordered crystals, without zero-point energy, spin–orbit coupling, a Hubbard U or long-range dispersion forces. VASP gives the energies, forces and stresses, and our own optimiser moves the atoms and the cell, with the stress corrected for the finite cutoff."}, "structure": {"cell": {"a": 6.593, "c": 12.152}, "sites": [["Ni", "1a", 0, 0, 0], ["Ni", "2c", 0, 0, 0.4027], ["Ni", "2d", "1/3", "2/3", 0.0666], ["Ni", "2d", "1/3", "2/3", 0.573], ["Ni", "6g", 0.0332, 0.3577, 0.1948], ["Ni", "6g", 0.0361, 0.7019, 0.6979], ["Ni", "6g", 0.0597, 0.6923, 0.9035], ["Ni", "6g", 0.079, 0.4125, 0.4047], ["Si", "2c", 0, 0, 0.207], ["Si", "2d", "1/3", "2/3", 0.2733], ["Si", "2d", "1/3", "2/3", 0.775], ["Si", "3e", 0.3508, 0, 0], ["Si", "3f", 0.6821, 0, 0.5]], "relaxed_in": "r²SCAN", "starting_structure": "a measured one from the Crystallography Open Database", "before_relaxation": {"space_group": "P321", "cell": {"a": 6.671, "c": 12.288}, "sites": [["Ni", "1a", 0, 0, 0], ["Ni", "2c", 0, 0, 0.4049], ["Ni", "2d", "1/3", "2/3", 0.0667], ["Ni", "2d", "1/3", "2/3", 0.5717], ["Ni", "6g", 0.034, 0.358, 0.1935], ["Ni", "6g", 0.038, 0.702, 0.6983], ["Ni", "6g", 0.064, 0.691, 0.9046], ["Ni", "6g", 0.079, 0.413, 0.4036], ["Si", "2c", 0, 0, 0.213], ["Si", "2d", "1/3", "2/3", 0.274], ["Si", "2d", "1/3", "2/3", 0.775], ["Si", "3e", 0.349, 0, 0], ["Si", "3f", 0.682, 0, 0.5]]}}, "values": {"volume_Å3_per_atom": 10.64, "density_g_per_cm3": 7.83, "formation_energy_eV_per_atom": -0.463, "cohesive_energy_eV_per_atom": 5.11, "band_gap_eV": 0.0, "magnetic_order": "none"}, "measured": ["Measured at an unlisted temperature: a = 6.671 Å and c = 12.288 Å (Frank and Schubert, Acta Crystallographica B 27, 916, 1971; COD 2106046). The relaxed volume is 3.4% smaller. In the measured cell, the relaxed fractional coordinates put every atom within 0.08 Å of its measured place."], "notes_on_the_results": {"notes": ["Relaxed Ni₃₁Si₁₂: space group P321, 43 atoms in the primitive cell, 10.64 Å³ per atom, 7.83 g/cm³", "Neighbours: Ni1 has 5 Si (3 at 2.31 and 2 at 2.52 Å) and 6 Ni at 2.54 Å. Ni2 has 7 Ni (1 at 2.36, 3 at 2.43 and 3 at 2.50 Å) and 4 Si (1 at 2.38 and 3 at 2.41 Å). Ni3 has 4 Si (3 at 2.29 and 1 at 2.51 Å) and 9 Ni (3 at 2.51, 3 at 2.54 and 3 at 2.74 Å). Ni4 has 4 Si (3 at 2.42 and 1 at 2.45 Å) and 9 Ni (3 at 2.51, 3 at 2.58 and 3 at 2.64 Å). Ni5 has 4 Si at 2.22 to 2.38 Å and 8 Ni at 2.43 to 2.67 Å [anticuboctahedron]. Ni6 has 4 Si at 2.29 to 2.46 Å and 9 Ni at 2.43 to 2.78 Å. Ni7 has 5 Si at 2.30 to 2.83 Å and 8 Ni at 2.43 to 2.74 Å. Ni8 has 3 Si (1 at 2.28, 1 at 2.32 and 1 at 2.39 Å) and 8 Ni at 2.48 to 2.78 Å. Si1 has 11 Ni at 2.26 to 2.62 Å. Si2 has 10 Ni at 2.22 to 2.51 Å. Si3 and Si5 have 10 Ni at 2.28 to 2.45 Å. Si4 has 11 Ni (9 at 2.29 to 2.39 and 2 at 2.83 Å). The shortest Si–Si distance is 3.42 Å.", "Formation energy: −0.463 eV per atom, from ferromagnetic fcc Ni (space group Fm-3m) and Si (space group Fd-3m).", "Magnetism: no moments. No lower state came from starting with parallel spins.", "Band gap (r²SCAN): none, so it is a metal. The density of states at the Fermi level, averaged over about 0.1 eV, is 0.58 per eV per atom."]}, "run_times": {"this_calculation": ["The learned potential PET-OMat, first guess at the structure, which DFT may not use (43 atoms): 7 s on 4 vCPUs (AMD EPYC).", "VASP, r²SCAN single point, 4 runs (43 atoms): from 22 min (75 k-points, light settings) to 63 min (144 k-points) on 16 vCPUs (AMD EPYC), summing to 2.5 h.", "The learned potential PET-OMat, finite-difference Hessian to precondition DFT's relaxation (43 atoms): 13 s on 4 vCPUs (AMD EPYC).", "VASP, r²SCAN relaxation (43 atoms, 75 k-points, 3 steps): 40 min on 32 vCPUs (AMD EPYC).", "VASP, r²SCAN single point with band energies (43 atoms, 144 k-points, bands at 38 k-points): 71 min on 32 vCPUs (AMD EPYC).", "Together these used 100 vCPU-hours."]}}